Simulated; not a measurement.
{"formula": "Cu5Zn4", "space_group": "I4/mmm", "property": "Bader charges", "method": {"name": "r²SCAN, with Bader's analysis of the density", "program": "our DFT code", "known_error": "In our tests on over 100 crystals, our DFT code's and VASP's mean charges of an element differed by 0.01 e in the median, and by about 0.3 e at most, in perchlorates, where our DFT code's match a calculation with all the electrons."}, "notes": ["A Bader charge is not an oxidation state: in a salt it's usually smaller, and in an alloy it also counts how the atoms share the space.", "Our own script averages the atoms' charges, and gives any maximum of the density on a bond between two like atoms of a non-metal or metalloid to those atoms.", "Electrons between the atoms, as in an electride, count as an atom's unless the density has a maximum there."], "values": {"mean_charges_e": {"Cu": -0.1, "Zn": 0.13}, "mean_basin_volumes_Å3": {"Cu": 12.3, "Zn": 12.6}}, "structure": {"cell": {"a": 7.762, "c": 3.702}, "sites": [["Cu", "2a", 0, 0, 0], ["Cu", "8h", 0.3343, 0.3343, 0], ["Zn", "8i", 0.3239, 0, 0]], "relaxed_in": "r²SCAN", "starting_structure": "a calculated one from the Alexandria database"}, "ground_state": {"method": "r²SCAN", "program": "our DFT code", "energy_above_hull_meV_per_atom": 22, "magnetic_order": "none"}, "run_times": {"this_property": ["Our DFT code, r²SCAN single point with Bader charges (9 atoms, 1,029 k-points): 35 s on 4 vCPUs (AMD EPYC)."]}}